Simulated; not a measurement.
{"formula": "Zn2Sn2Sb3P", "space_group": "C2", "property": "refractive index and optical absorption", "method": {"name": "r²SCAN+rVV10 by independent particles, moved to HSE06's gap, without excitons, local fields, phonons or spin–orbit coupling", "program": "dft", "known_error": "In our tests on 54 crystals with direct gaps over 1.2 eV, it missed the refractive index measured below the gap by 3% on average, while Abbe numbers were about a quarter too high, and absorption near the edge was often only half the measured."}, "notes": ["The remaining notes are on the crystal's structure and ground state.", "The ground state's two gaps alone don't show whether spin–orbit coupling has inverted the bands.", "With spin–orbit coupling a gap in r²SCAN+rVV10 is usually too narrow, unless the bands are inverted, so it needn't be nearer the real one than the gap without."], "caution": "Some of these results are doubtful; see the notes after them.", "values": {"refractive_index_at_long_wavelengths": 3.81, "electronic_permittivity": 14.5, "refractive_index_at_589_nm": 4.24, "refractive_index_at_589_nm_by_polarisation": {"at 17° from a": 3.94, "along b": 4.18, "at 43° from c": 4.58}, "birefringence_at_long_wavelengths": 0.32, "birefringence_at_589_nm": 0.642, "abbe_number": null, "onset_of_direct_absorption_at_1_per_μm_eV": 0.77, "onset_above_band_gap_eV": 0.13, "onset_of_direct_absorption_at_10_per_μm_eV": 1.69, "direct_absorption_at_589_nm_per_μm": 40, "efficiency_of_an_ideal_solar_cell_0.5_μm_thick_by_direct_absorption_percent": 18.9}, "structure": {"cell": {"a": 13.664, "b": 6.128, "c": 6.107, "beta": 116.4}, "sites": [["Zn", "4c", 0.1146, 0, 0.8398], ["Sn", "4c", 0.1212, 0.4611, 0.3857], ["Sb", "2a", 0, 0.7526, 0], ["Sb", "4c", 0.2494, 0.7284, 0.7825], ["P", "2b", 0, 0.2132, 0.5]], "relaxed_in": "r²SCAN+rVV10", "starting_structure": "a calculated one from the Open Quantum Materials Database"}, "ground_state": {"method": "r²SCAN+rVV10", "program": "dft", "energy_above_hull_meV_per_atom": 21, "magnetic_order": "none"}, "notes_on_the_results": {"notes": ["Every transition is moved up by 0.33 eV, which makes the least direct gap 0.64 eV, as in HSE06. That is also its band gap.", "The transition across r²SCAN+rVV10's least direct gap, at Γ, is allowed: its Kane energy 2|p|²/m is 4.62 eV, as a mean over polarisations. Another strong transition lies only 0.08 eV higher, and isn't counted.", "Some polarisation reaches 1 per μm at 0.68 eV, and at 0.95 eV all of them do, a spread of 0.27 eV. The first polarisation lies at 17° from a and the last at 44° from c, 89° apart.", "Up to 8 eV, the mean ε₂, smoothed, has peaks of 15 at 2.1 eV and 18 at 4.3 eV.", "Light of 589 nm lies above the direct gap, so the index there is the real part of a complex one, which we haven't tested and which can change fast with the wavelength. The mean index doesn't rise from 656 nm to 486, where it is 4.90 and 3.67, so it has no Abbe number.", "Sunlight (AM1.5G) offers 61.1 mA/cm² above the band gap of 0.64 eV, of which a film 500 nm thick on a mirror, with no reflection at its front, absorbs 56.1. With only the radiative loss of a perfect absorber with that gap, a film's efficiency would be 18.9%. That is as uncertain as the absorption near the edge.", "The shift exceeds the gap that it corrects, so the strength of the absorption near the edge is uncertain. If p, d or f levels of Sb form a band edge, spin–orbit coupling mixes them, which can shrink the spread between polarisations.", "Spin–orbit coupling, which is left out, narrows the least direct gap by 0.15 eV, and may move the onsets by as much.", "The onsets share the error of HSE06's gap. In our tests on 27 semiconductors to which it gave under 1 eV, HSE06 missed the measured gap by 0.2 eV on average.", "The remaining notes are on the crystal's structure and ground state.", "In r²SCAN+rVV10, a gap as narrow as this crystal's is often half the real one, or less."]}, "run_times": {"this_property": ["HSE06 single point with band energies (8 atoms, 75 k-points, bands at 2 k-points): 2.4 min on 16 vCPUs (AMD EPYC).", "r²SCAN+rVV10 single point with independent-particle optics, 2 runs (8 atoms, 128 k-points): 40 s (1 k-point for the optics, 11 empty bands) and 14 min (41 empty bands) on 4 vCPUs (AMD EPYC).", "Together these used 96 vCPU-minutes."]}}